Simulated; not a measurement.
{"formula": "MgNiAl2", "space_group": "Pnma", "property": "relaxed structure and formation energy", "method": {"name": "r²SCAN", "program": "dft", "known_error": "On alloys and other crystals with few anions or none in our tests, it missed measured formation enthalpies by 0.05 eV per atom and volumes by 1.5% on average. Its competing phases and elements may have used any of our builds. Put on one zero, their energies agreed within 0.13 meV per atom in nine of ten, but about one magnetic run in fifty ended in another state."}, "notes": ["A learned potential took the relaxation's first steps, and DFT finished it. No distortion of lower symmetry was looked for, except any that an order of spins or orbitals brings, so the crystal may be unstable against one.", "The hull is built from a list of measured and predicted phases of these elements, in the same method. Most of those were relaxed by a learned potential and then loosely by DFT, which in a few left the potential's cell as it was.", "In our tests the cohesive energies of 22 transition metals missed by 0.4 eV per atom on average, and a compound carries its elements' errors in proportion.", "The states at the Fermi level are averaged over about 0.1 eV.", "A label such as Mg1 counts that element's sites, in the structure's order.", "The formation energy is relative to hcp Mg, ferromagnetic fcc Ni and fcc Al.", "Our list of phases has no other structure of this formula, so none was compared."], "structure": {"cell": {"a": 14.057, "b": 7.129, "c": 4.937}, "sites": [["Mg", "4c", 0.1077, 0.25, 0.2466], ["Mg", "4c", 0.3639, 0.25, 0.5469], ["Ni", "4c", 0.1885, 0.25, 0.7622], ["Ni", "4c", 0.4308, 0.25, 0.0411], ["Al", "8d", 0.0389, 0.0588, 0.7406], ["Al", "8d", 0.2111, 0.5571, 0.5515]], "relaxed_in": "r²SCAN", "before_relaxation": {"source": "a calculated one from the Alexandria database", "space_group": "Pnma", "cell": {"a": 14.151, "b": 7.217, "c": 4.95}, "sites": [["Mg", "4c", 0.1089, 0.25, 0.2457], ["Mg", "4c", 0.3634, 0.25, 0.5479], ["Ni", "4c", 0.1879, 0.25, 0.7592], ["Ni", "4c", 0.4315, 0.25, 0.0456], ["Al", "8d", 0.0384, 0.0589, 0.7431], ["Al", "8d", 0.2111, 0.557, 0.5499]]}}, "values": {"formation_energy_eV_per_atom": -0.387, "energy_above_hull_meV_per_atom": 22, "cohesive_energy_eV_per_atom": 3.77, "band_gap_eV": 0.0, "states_at_fermi_level_per_eV_per_atom": 0.22, "unenhanced_sommerfeld_coefficient_mJ_per_K2_per_mol_of_atoms": 0.51, "density_g_per_cm3": 3.68, "volume_Å3_per_atom": 15.46, "magnetic_order": "none", "dimensions_of_bonding": 3, "is_polar": false, "nearest_neighbours_Å": {"Ni–Al": 2.42, "Mg–Ni": 2.61}, "neighbours": {"Mg1": "3 Ni (1 at 2.65, 1 at 2.70 and 1 at 2.79 Å) and 10 Al at 2.96 to 3.05 Å", "Mg2": "3 Ni (1 at 2.61, 1 at 2.67 and 1 at 2.69 Å) and 10 Al (6 at 3.00, 2 at 3.03 and 2 at 3.07 Å)", "Ni1": "6 Al (2 at 2.43, 2 at 2.44 and 2 at 2.51 Å) and 3 Mg (1 at 2.65, 1 at 2.69 and 1 at 2.79 Å)", "Ni2": "6 Al (2 at 2.42, 2 at 2.45 and 2 at 2.47 Å) and 3 Mg (1 at 2.61, 1 at 2.67 and 1 at 2.70 Å)", "Al1": "3 Ni (1 at 2.45, 1 at 2.47 and 1 at 2.51 Å), 4 Al at 2.72 to 2.91 Å and 5 Mg at 2.96 to 3.02 Å", "Al2": "3 Ni (1 at 2.42, 1 at 2.43 and 1 at 2.44 Å), 4 Al (1 at 2.72, 1 at 2.75 and 2 at 2.82 Å) and 5 Mg at 3.00 to 3.07 Å [distorted anticuboctahedron]"}, "shortest_distances_of_other_pairs_Å": {"Ni–Ni": 3.67, "Mg–Mg": 3.72}, "lowest_mixture_of_other_formulas": [{"formula": "Mg6Ni7Al16", "space_group": "Fm-3m", "share_of_atoms": 0.659, "formation_energy_eV_per_atom": -0.399, "structure_is_by_analogy": true}, {"formula": "Ni2Al3", "space_group": "P-3m1", "share_of_atoms": 0.227, "formation_energy_eV_per_atom": -0.64, "structure_is_from": "the Materials Project"}, {"formula": "Mg", "share_of_atoms": 0.114}], "energy_above_that_mixture_meV_per_atom": 22}, "notes_on_the_results": {"notes": ["No lower state came from starting with parallel or opposed spins."]}, "run_times": {"relaxation_and_ground_state": ["The learned potential PET-OMat, first guess at the structure, which DFT may not use (32 atoms): 10 s on 4 vCPUs (AMD EPYC).", "r²SCAN single point (32 atoms, 24 k-points, spin-polarised): 54 s on 4 vCPUs (Intel Xeon).", "r²SCAN single point, 11 runs: from 6 s (32 atoms, 72 k-points, light settings) to 47 s (32 atoms, 64 k-points, spin-polarised, light settings) on 16 vCPUs, summing to 5.0 min.", "r²SCAN relaxation, 2 runs (32 atoms, 4 steps): 18 s (180 k-points) and 22 s (80 k-points) on 16 vCPUs.", "r²SCAN single point with band energies (32 atoms, 96 k-points, bands at 118 k-points): 20 s on 16 vCPUs (AMD EPYC).", "Together these used 99 vCPU-minutes."]}}